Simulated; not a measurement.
{"formula": "K2Ce2CoO6", "space_group": "C2/m", "property": "magnetic ordering temperature, exchange couplings and magnons", "method": {"name": "r²SCAN+U (U = 1 eV on Ce and 2.3 eV on Co) fit to collinear orders' energies, with a classical Monte Carlo", "program": "The DFT code and UppASD 6.0.2", "known_error": "On oxides and fluorides with a U it was mostly too low, and came within a quarter of the measured ordering temperature for 7 of 9 in our first test but only 1 of 11 in a second, where it gave 0.1 to 2 times the measured one, and it was far too high for a ferromagnetic iodide."}, "notes": ["These values belong to the calculated collinear order, which may well not be the real one, and another order would have others.", "The couplings are from the energies of collinear orders, with the relaxed crystal held. 10 runs were made, in cells of up to 22 atoms. The k-meshes have 24 to 36 points.", "The model leaves out anisotropy, which can hold a collinear order against a small gain.", "The Curie–Weiss temperature is much rougher than an ordering temperature, and can have the wrong sign where couplings compete.", "A coupling's neighbours are the number of such pairs that an atom of its first site has, on average.", "With the same couplings, quantum spins S would have mean-field and Curie–Weiss temperatures (S + 1)/S times as large as these classical ones.", "With a U the couplings and magnons may still be too strong. Classical spins order too low, which can hide that in the temperature.", "The remaining notes are on the crystal's structure and ground state.", "In our tests on oxides, the gap in r²SCAN with a U missed measured ones by 0.5 eV on average, and was about as often too wide as too narrow.", "r²SCAN+U can choose the wrong magnetic order, or give one to a crystal that really has none."], "caution": "Some of these results are doubtful; see the notes after them.", "structure": {"cell": {"a": 5.837, "b": 10.515, "c": 6.442, "beta": 104.66}, "sites": [["K", "4g", 0, 0.1528, 0], ["Ce", "4h", 0, 0.3359, 0.5], ["Co", "2c", 0, 0, 0.5], ["O", "4i", 0.2555, 0, 0.3392], ["O", "8j", 0.22, 0.1786, 0.6813]], "relaxed_in": "r²SCAN+U (U = 1 eV on Ce and 2.3 eV on Co)", "starting_structure": "a calculated one from the Alexandria database"}, "values": {"curie_temperature_K": null, "mean_field_temperature_K": null, "curie_weiss_temperature_K": -0.95, "model_keeps_the_order": false, "magnon_bandwidth_meV": null, "mean_spins_with_what_they_induce_μB": {"Co": 3.0}, "chief_couplings": [{"pair": "Co–Co", "distance_Å": 5.84, "neighbours": 2, "J_meV": -0.03}, {"pair": "Co–Co", "distance_Å": 6.01, "neighbours": 4, "J_meV": -0.05}, {"pair": "Co–Co", "distance_Å": 6.44, "neighbours": 2, "J_meV": 0.0}, {"pair": "Co–Co", "distance_Å": 7.52, "neighbours": 2, "J_meV": 0.0}, {"pair": "Co–Co", "distance_Å": 8.25, "neighbours": 4, "J_meV": 0.0}]}, "ground_state": {"method": "r²SCAN+U", "program": "dft", "energy_above_hull_meV_per_atom": 113, "magnetic_order": "ferromagnetic", "kind_of_order_is_decided_in_this_method": false}, "notes_on_the_results": {"notes": ["They are fitted to E = −Σ J e·e over pairs of unit vectors, so a positive J favours parallel spins. There are 5 couplings, out to 8.3 Å, which take in those of longer bonds. They have as many terms as there are energies, so nothing tests the fit. One of the orders lies 0.19 meV per spin below the calculated order.", "All of one atom's couplings add up to: Co −0.25 meV.", "Cooled in UppASD, the model ends in a spiral with a period of about 8.1 Å, 0.19 meV per spin below this order. In that state the Co–Co pairs at 5.84 Å that are parallel in this order have a mean cosine of 0.00, and the Co–Co pairs at 6.01 Å that are parallel in this order have a mean cosine of −0.71.", "In a classical Monte Carlo (UppASD) the cooled state orders at 0.18 K, against 0.50 K in mean field. Since that state isn't the collinear order that was calculated, neither of its temperatures is given as a value.", "The remaining notes are on the crystal's structure and ground state.", "The magnetic order is undecided, since the lowest states are too close to rank with confidence."]}, "run_times": {"this_property": ["r²SCAN+U single point, 4 runs (22 atoms, 30 k-points, spin-polarised): 1.8 to 2.6 min each on 4 vCPUs (Intel Xeon), summing to 8.0 min.", "r²SCAN+U single point, 6 runs (22 atoms, spin-polarised): from 22 s (24 k-points) to 56 s (36 k-points) on 16 vCPUs, summing to 4.3 min.", "UppASD, classical Heisenberg Monte Carlo temperature scan with the model's ground state (1 spin and 7 couplings per cell, supercells of some thousands of spins): 19 s on 16 vCPUs (Intel Xeon).", "Together these used 1.8 vCPU-hours."]}}